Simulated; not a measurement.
{"formula": "Y2ScZrO", "space_group": "P4/mmm", "property": "optical response and colour of a metal", "method": {"name": "r²SCAN", "program": "dft", "known_error": "In our tests on 21 metals, its reflectance near 633 nm missed the measured one by 4 percentage points in the median, but by 19 to 28 in copper, TiN and AuAl₂, and in an earlier test by 38 in VN."}, "notes": ["The spectrum is that of independent particles, without local fields or spin–orbit coupling. The free electrons' damping isn't calculated, but taken as 0.1 eV. The transitions between bands are smeared by 0.1 eV, and their lifetimes, which would smooth peaks and dips, are left out.", "A reflectance is a flat surface's at normal incidence, and the colour is that of its mirror reflection in daylight. They and ε are means over polarisations. The film is free-standing and has that mean ε, and the sunlight is AM1.5G. The sphere is far smaller than the wavelength, and a value for a range is a mean over photon energy.", "These are the figures of the magnetic order that is given, and can change much with that order. The plasma energy and colour can be far off if the moments are false.", "The lowest plasmon is taken as the first energy at which ε₁ rises through zero with an ε₂ under 2, or under 5 if that zero is sharp. The strongest peak of energy loss can lie far higher. Over 8 eV ε₁ often grazes zero, so the plasmon can be many eV wide, and another zero could have counted. Its energy hasn't been tested against measurement."], "caution": "The crystal's structure or ground state is in some doubt; see the notes after the results.", "values": {"unscreened_plasma_energy_of_free_electrons_eV": 2.36, "least_unscreened_plasma_energy_over_polarisations_eV": 1.94, "polarisation_of_plasmon_and_onset": "across c", "lowest_plasmon_eV": 8.58, "interband_onset_eV": null, "reflectance_percent": {"450 nm": 54, "550 nm": 57, "633 nm": 57, "650 nm": 57}, "permittivity_at_633_nm": {"ε1": -3.4, "ε2": 21}, "interband_ε2": {"0.5 eV": 69, "0.75 eV": 51, "1 eV": 31, "1.25 eV": 27, "1.5 eV": 19, "2 eV": 20, "3 eV": 9.8, "5 eV": 4.5}, "plasmonic_quality_−ε1/ε2_at_633_nm": 0.16, "colour_CIELAB": {"L*": 80, "a*": 1, "b*": 2, "C*": 2}, "sunlight_absorbed_by_an_opaque_piece_percent": 41, "daylight_through_a_10_nm_film_percent": 27, "width_of_hyperbolic_range_eV": 0.0, "absorption_of_a_small_sphere_in_water_um2_per_um3": {"400 to 700 nm": 20, "700 to 1350 nm": 6.2}, "mean_interband_ε2_from_800_to_2500_nm": 37}, "structure": {"cell": {"a": 4.917, "c": 4.466}, "sites": [["Y", "2e", 0, 0.5, 0.5], ["Sc", "1a", 0, 0, 0], ["Zr", "1c", 0.5, 0.5, 0], ["O", "1d", 0.5, 0.5, 0.5]], "relaxed_in": "r²SCAN", "starting_structure": "a calculated one from the Alexandria database"}, "ground_state": {"method": "r²SCAN", "program": "dft", "energy_above_hull_meV_per_atom": 143, "magnetic_order": "antiferromagnetic", "kind_of_order_is_decided_in_this_method": false}, "notes_on_the_results": {"notes": ["The free electrons' plasma energy is 2.36 eV (2.5 across c and 1.9 along c). The plasmon is given for light polarised across c, where the crystal conducts best. That polarisation's ε₁ first rises through zero at 1.53 eV, but with an ε₂ of 18 that is too damped to count as a plasmon. The lowest zero that is sharp, or has little loss, is the plasmon at 8.58 eV.", "For light polarised across c, the ε₂ of the transitions between bands is already over 1 at 0.3 eV, the lowest energy that is looked at, so no onset is given. A clear window, in which it stays under 1 just above the plasmon, is looked for only where the plasmon lies under 5 eV.", "At 633 nm, depending on the polarisation, it reflects 59% across c and 54% along c, a contrast of 5 points.", "The absorption of a small sphere of it in water has no strong, clear peak between 0.5 and 5 eV, but rises to 78 μm² per μm³ by 5 eV. The sphere's plasmon needs ε₁ near −3.5 and a small ε₂.", "From 1.54 eV to 1.84 eV, ε₁ is negative for one polarisation and positive for another, and that is the widest of several such stretches. But to count as hyperbolic it has to be larger in size than ε₂ in both, and no such range is 0.05 eV wide. Within that stretch it comes nearest at 1.68 eV, where ε is 2.7 + 21i across c and −3.2 + 18i along c.", "The remaining notes are on the crystal's structure and ground state.", "The magnetic order is undecided, since the lowest states are too close to rank with confidence. Only some starts reach its moments, and DFT often gives such a metal moments that the real one lacks, so this one's may not be real."]}, "run_times": {"this_property": ["r²SCAN single point with independent-particle optics (10 atoms, 400 k-points, 200-point k-mesh for the optics, 154 bands, k·p interpolation between the k-points, spin-polarised): 95 s on 16 vCPUs (Intel Xeon)."]}}